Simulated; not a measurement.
{"formula": "BiGa2Se4", "space_group": "P4/nnc", "property": "spin–orbit splittings at the band edges", "method": {"name": "r²SCAN with spin–orbit coupling", "program": "dft", "known_error": "In our tests on 11 semiconductors with no atom heavier than tellurium, r²SCAN's split-off energies were typically 5% under the measured ones (in Carrier and Wei, arXiv:cond-mat/0403409), while its gaps are usually too narrow, and its spin splittings have had only one test against measurement (Sakano et al., arXiv:1205.3005)."}, "notes": ["The bands, and so the gap, were made self-consistent with spin–orbit coupling, with no atom moved.", "The crystal has an inversion, which with time reversal keeps every level twofold, so no band's spins are split.", "The ground state's gap with the coupling is from another run, whose band edges were sought in another way.", "Coordinates of k are in the reciprocal axes of the conventional cell.", "The remaining notes are on the crystal's structure and ground state.", "Without spin–orbit coupling, the gap in r²SCAN+rVV10 of a compound of Pb, Bi or Po can be far wider than the real one, as it is in PbTe and Bi₂Te₃.", "With spin–orbit coupling a gap in r²SCAN+rVV10 is usually too narrow, so it needn't be nearer the real one than the gap without."], "caution": "The crystal's structure or ground state is in some doubt; see the notes after the results.", "structure": {"origin_choice": 2, "cell": {"a": 7.752, "c": 12.547}, "sites": [["Bi", "4e", 0.25, 0.25, 0.1241], ["Ga", "4c", 0.25, 0.75, 0.75], ["Ga", "4d", 0.25, 0.75, 0], ["Se", "16k", 0.0746, 0.5892, 0.1254]], "relaxed_in": "r²SCAN+rVV10", "starting_structure": "a calculated one from the Materials Project"}, "values": {"r²SCAN_gap_without_the_coupling_eV": 2.35, "r²SCAN_gap_with_the_coupling_eV": 1.64, "valence_top_at": "near k = (0.5, 0.5, 0.17)", "conduction_bottom_at": "near k = (0.19, 0.19, 0)", "valence_spin_splitting_meV": 0, "valence_spin_splitting_coefficient_α_eV_Å": 0, "conduction_spin_splitting_meV": 0, "conduction_spin_splitting_coefficient_α_eV_Å": 0}, "ground_state": {"method": "r²SCAN+rVV10", "program": "dft", "energy_above_hull_meV_per_atom": 0, "magnetic_order": "none"}, "notes_on_the_results": {"notes": ["Without the coupling, neither edge is a threefold level that lies clear of the other bands, so no split-off energy is given.", "The remaining notes are on the crystal's structure and ground state.", "The ground state's band edges weren't searched for again with spin–orbit coupling, so its gap with that may be too wide."]}, "run_times": {"this_property": ["r²SCAN single point (28 atoms, 18 k-points): 30 s on 4 vCPUs (AMD EPYC).", "r²SCAN single point (28 atoms, 75 k-points): 13 s on 16 vCPUs (AMD EPYC).", "r²SCAN single point with band energies, 2 runs (28 atoms, 18 k-points): 13 s (bands at 13 k-points) and 25 s (bands at 24 k-points) on 16 vCPUs (AMD EPYC).", "r²SCAN+SOC single point with band energies (28 atoms, 18 k-points, with a search for the band edges over many further k-points): 48 s on 16 vCPUs (AMD EPYC).", "Together these used 28 vCPU-minutes."]}}